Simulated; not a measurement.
{"formula": "RhSbO4", "space_group": "I4_1md", "property": "spontaneous polarisation and its reversal", "method": {"name": "r²SCAN, with a search for a non-polar structure from which the Berry phase could be followed, at 0 K", "program": "The DFT code, with our own scripts for that search", "known_error": "In our tests on eight crystals a second program repeated the reference's energy within about 4 meV per atom, but those references all had sound paths to their crystals, and lay less than 200 meV per atom above them."}, "notes": ["The reference was relaxed with its symmetry held, and is given with its own axes, origin and order of sites.", "References were sought only in the crystal's primitive cell. An antipolar order that needs a larger cell wasn't tried, and could lie far lower, even below the crystal.", "The values leave out spin–orbit coupling."], "caution": "Some of these results are doubtful; see the notes after them.", "values": {"spontaneous_polarisation_μC_per_cm2": null, "switching_barrier_upper_bound_meV_per_atom": null, "polar_well_depth_upper_bound_meV_per_atom": null, "ideal_switching_field_upper_bound_MV_per_cm": null, "reference_energy_above_the_crystal_meV_per_atom": 459, "reference_structure": {"space_group": "I4_1/amd", "origin_choice": 2, "cell": {"a": 6.405, "c": 6.896}, "sites": [["Rh", "4a", 0, 0.75, 0.125], ["Sb", "4b", 0, 0.25, 0.375], ["O", "16h", 0, 0.068, 0.6567]]}}, "structure": {"cell": {"a": 6.553, "c": 6.245}, "sites": [["Rh", "4a", 0, 0, 0], ["Sb", "4a", 0, 0, 0.4926], ["O", "8b", 0, 0.192, 0.7406], ["O", "8b", 0, 0.1924, 0.2511]], "relaxed_in": "r²SCAN", "starting_structure": "a calculated one from the Materials Project"}, "ground_state": {"method": "r²SCAN", "program": "dft", "energy_above_hull_meV_per_atom": 0, "magnetic_order": "none"}, "notes_on_the_results": {"notes": ["No polarisation or barrier is given. The reference is a non-polar structure halfway to the reversed crystal, but it has no gap, or one under 0.15 eV, in r²SCAN (whose gaps are usually too narrow). Each atom is taken straight to a nearby place of its kind in the reversed copy, so routes on which a group turns far, and most on which layers slide, aren't tried.", "The reference lies so high that it says little of how firmly the crystal is polar, and no depth is given for the polar well.", "The remaining notes are on the crystal's structure and ground state.", "An estimate puts this formula's other structure higher. It rests on a stored DFT result in the DFT code's r²SCAN+D4, shifted by a fit to the scale of the DFT code's r²SCAN. Only the shift depends on a structure that a learned potential relaxed.", "In our tests on compounds of Rh, Ir, Pd, Pt or Au with oxygen or a halogen, so narrow a gap in r²SCAN was typically 45 to 65% narrower than HSE06's, which may itself be too wide."]}, "run_times": {"this_property": ["r²SCAN relaxation, 3 runs (12 atoms): from 12 s (5×5×5 k-mesh, 6 steps) to 33 s (192 k-points, 14 steps) on 4 vCPUs, summing to 63 s.", "r²SCAN relaxation, 3 runs (12 atoms): from 6 s (256 k-points, 6 steps) to 23 s (8×8×8 k-mesh, 4 steps) on 16 vCPUs, summing to 39 s.", "r²SCAN single point (12 atoms, 256 k-points): 7 s on 4 vCPUs (AMD EPYC).", "r²SCAN single point with band energies, 4 runs (12 atoms, 192 k-points): from 6 s (bands at 17 k-points) to 16 s (bands at 96 k-points) on 4 vCPUs, summing to 36 s.", "r²SCAN single point with band energies (12 atoms, 192 k-points, bands at 487 k-points): 17 s on 16 vCPUs (Intel Xeon).", "Together these used 22 vCPU-minutes."]}}